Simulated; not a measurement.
{"formula": "Ti3Ni4Bi4", "space_group": "I-42m", "property": "infrared spectrum", "method": {"name": "r²SCAN, from the harmonic vibrations at Γ and the Born charges", "program": "dft", "known_error": "In our tests of r²SCAN on 200 measured infrared and Raman lines of 41 crystals, half of the frequencies were within 1.6% and nine in ten within 7%, soft ones worst, but no intensity was compared with a measurement."}, "notes": ["By symmetry, the optical modes are 3A1 + 2B1, seen in Raman spectra alone; 5B2 + 9E, seen in both Raman and infrared spectra; and 2A2, seen in neither.", "Only a few kinds of bond are examined in naming a mode's motion, so it may also stretch others.", "The lines are at their harmonic, transverse frequencies. Stability away from Γ wasn't calculated. Intensities are areas, averaged over directions and for a mole of the formula as it's written. A relative one has the largest as 100, and is null where symmetry forbids the line. Brackets give the direction of the field that is absorbed. Only the main shares of the kinetic energy are given.", "The values leave out spin–orbit coupling.", "The remaining notes are on the crystal's structure and ground state.", "Without spin–orbit coupling, the gap in r²SCAN of a compound of Pb, Bi or Po can be far wider than the real one, as it is in PbTe and Bi₂Te₃."], "caution": "Some of these results are doubtful; see the notes after them.", "values": {"infrared_active_lines": 14, "strongest_line_cm-1": 233, "its_intensity_km_per_mol": 1240, "total_intensity_km_per_mol": 3876, "highest_polar_longitudinal_frequency_cm-1": 272, "lines": [{"frequency_cm-1": 78, "symmetry": "E (⊥ c)", "relative_intensity": 0, "raman_active": true, "kinetic_energy": "Bi 90%"}, {"frequency_cm-1": 82, "symmetry": "A1", "relative_intensity": null, "raman_active": true, "kinetic_energy": "Bi 92%"}, {"frequency_cm-1": 91, "symmetry": "E (⊥ c)", "relative_intensity": 0, "raman_active": true, "kinetic_energy": "Bi 79%"}, {"frequency_cm-1": 94, "symmetry": "E (⊥ c)", "relative_intensity": 0, "raman_active": true, "kinetic_energy": "Bi 88%"}, {"frequency_cm-1": 98, "symmetry": "B2 (∥ c)", "relative_intensity": 0, "raman_active": true, "kinetic_energy": "Bi 88%"}, {"frequency_cm-1": 108, "symmetry": "A2", "relative_intensity": null, "raman_active": false, "kinetic_energy": "Bi 87%"}, {"frequency_cm-1": 181, "symmetry": "B2 (∥ c)", "relative_intensity": 7, "raman_active": true, "kinetic_energy": "Ti 44%, Ni 32%, Bi 24%"}, {"frequency_cm-1": 182, "symmetry": "E (⊥ c)", "relative_intensity": 15, "raman_active": true, "kinetic_energy": "Ni 56%, Ti 24%, Bi 20%", "motion": "stretches Ni–Bi"}, {"frequency_cm-1": 189, "symmetry": "B1", "relative_intensity": null, "raman_active": true, "kinetic_energy": "Ni 100%", "motion": "stretches Ni–Bi"}, {"frequency_cm-1": 189, "symmetry": "E (⊥ c)", "relative_intensity": 4, "raman_active": true, "kinetic_energy": "Ni 67%, Ti 29%", "motion": "stretches Ni–Bi"}, {"frequency_cm-1": 212, "symmetry": "A2", "relative_intensity": null, "raman_active": false, "kinetic_energy": "Ni 87%", "motion": "stretches Ni–Bi"}, {"frequency_cm-1": 217, "symmetry": "E (⊥ c)", "relative_intensity": 0, "raman_active": true, "kinetic_energy": "Ni 58%, Ti 23%, Bi 19%", "motion": "stretches Ni–Bi"}, {"frequency_cm-1": 221, "symmetry": "A1", "relative_intensity": null, "raman_active": true, "kinetic_energy": "Ni 100%", "motion": "stretches Ni–Bi"}, {"frequency_cm-1": 223, "symmetry": "B2 (∥ c)", "relative_intensity": 20, "raman_active": true, "kinetic_energy": "Ni 80%, Ti 19%", "motion": "stretches Ni–Bi"}, {"frequency_cm-1": 225, "symmetry": "B2 (∥ c)", "relative_intensity": 26, "raman_active": true, "kinetic_energy": "Ti 59%, Ni 28%"}, {"frequency_cm-1": 231, "symmetry": "B1", "relative_intensity": null, "raman_active": true, "kinetic_energy": "Ti 100%"}, {"frequency_cm-1": 233, "symmetry": "E (⊥ c)", "relative_intensity": 100, "raman_active": true, "kinetic_energy": "Ti 67%, Ni 27%"}, {"frequency_cm-1": 239, "symmetry": "E (⊥ c)", "relative_intensity": 5, "raman_active": true, "kinetic_energy": "Ti 62%, Ni 19%, Bi 18%"}, {"frequency_cm-1": 240, "symmetry": "A1", "relative_intensity": null, "raman_active": true, "kinetic_energy": "Ni 93%", "motion": "stretches Ni–Bi"}, {"frequency_cm-1": 251, "symmetry": "B2 (∥ c)", "relative_intensity": 49, "raman_active": true, "kinetic_energy": "Ti 54%, Ni 41%"}, {"frequency_cm-1": 256, "symmetry": "E (⊥ c)", "relative_intensity": 85, "raman_active": true, "kinetic_energy": "Ti 63%, Ni 31%"}]}, "structure": {"cell": {"a": 6.024, "c": 11.875}, "sites": [["Ti", "2a", 0, 0, 0], ["Ti", "4d", 0, 0.5, 0.25], ["Ni", "8i", 0.2308, 0.2308, 0.1303], ["Bi", "4c", 0, 0.5, 0], ["Bi", "4e", 0, 0, 0.2702]], "relaxed_in": "r²SCAN", "starting_structure": "a calculated one from the Open Quantum Materials Database"}, "ground_state": {"method": "r²SCAN", "program": "dft", "energy_above_hull_meV_per_atom": 0, "magnetic_order": "none"}, "notes_on_the_results": {"notes": ["The second strongest line, at 256 cm⁻¹, is 85% as strong as the strongest, so a small error could make them change places.", "The Born charges, as means over directions and each element's atoms, are 2.57 for Ti, −3.50 for Ni and 1.57 for Bi. A line's dipole needn't follow from the mean Born charges, since their principal values run from 1.27 to 1.88 for Bi."]}, "run_times": {"this_property": ["r²SCAN DFPT Γ-point phonons, permittivity and Born charges with their ground state (11 atoms, 5×5×5 k-mesh, further k-points of its own for the field's response): 96 s on 16 vCPUs (Intel Xeon)."]}}